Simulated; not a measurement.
{"formula": "Sc5CO5", "space_group": "C2/m", "property": "electric field gradients and quadrupole couplings", "method": {"name": "r²SCAN", "program": "dft", "known_error": "In our tests on 74 crystals, 83 quadrupole couplings of various elements lay typically 10% from the measured ones, and within 25% four times in five, though small ones can be far off."}, "notes": ["The gradients are for atoms at rest. Vzz is the tensor's principal value of largest size. A coupling is the size of eQVzz/h, for the isotope's tabulated quadrupole moment Q (Stone, IAEA, INDC(NDS)-0833, 2021). A site's number counts its element's sites in the structure's order."], "caution": "Some of these results are doubtful; see the notes after them.", "values": {"sites": {"Sc1": {"Vzz_1e21_V_per_m2": -9.99, "asymmetry": 0.16, "Vzz_axis": "along b (towards a neighbouring C)", "isotope": "45Sc", "quadrupole_coupling_size_MHz": 53.1, "highest_NQR_line_MHz": 11.4}, "Sc2": {"Vzz_1e21_V_per_m2": -4.17, "asymmetry": 0.2, "Vzz_axis": "along its bonds to C and O", "isotope": "45Sc", "quadrupole_coupling_size_MHz": 22.2, "highest_NQR_line_MHz": 4.74}, "Sc3": {"Vzz_1e21_V_per_m2": -4.04, "asymmetry": 0.8, "Vzz_axis": "along its bonds to C and O", "isotope": "45Sc", "quadrupole_coupling_size_MHz": 21.5, "highest_NQR_line_MHz": 4.29}, "C": {"Vzz_1e21_V_per_m2": -0.25, "asymmetry": 0.56}, "O1": {"Vzz_1e21_V_per_m2": 2.21, "asymmetry": 0.59, "isotope": "17O", "quadrupole_coupling_size_MHz": 1.37, "highest_NQR_line_MHz": 0.388}, "O2": {"Vzz_1e21_V_per_m2": -1.62, "asymmetry": 0.39, "isotope": "17O", "quadrupole_coupling_size_MHz": 1.0, "highest_NQR_line_MHz": 0.292}, "O3": {"Vzz_1e21_V_per_m2": -1.61, "asymmetry": 0.04, "isotope": "17O", "quadrupole_coupling_size_MHz": 0.998, "highest_NQR_line_MHz": 0.299}}}, "structure": {"cell": {"a": 10.04, "b": 4.389, "c": 6.29, "beta": 108.81}, "sites": [["Sc", "2a", 0, 0, 0], ["Sc", "4i", 0.335, 0, 0.6665], ["Sc", "4i", 0.3456, 0, 0.1794], ["C", "2b", 0, 0.5, 0], ["O", "2d", 0, 0.5, 0.5], ["O", "4i", 0.1783, 0, 0.8515], ["O", "4i", 0.1804, 0, 0.328]], "relaxed_in": "r²SCAN", "starting_structure": "a calculated one from the Alexandria database"}, "ground_state": {"method": "r²SCAN", "program": "dft", "energy_above_hull_meV_per_atom": 57, "magnetic_order": "none"}, "notes_on_the_results": {"notes": ["At C, O1, O2 and O3, a coarser mesh of k-points may change the gradient by up to a quarter, or by 0.04 × 10²¹ V/m² where it is small.", "The remaining notes are on the crystal's structure and ground state.", "The ground state's Fermi level lies about 0.9 eV above a gap of about 1.0 eV, with 1 electron between them for every 11 atoms."]}, "run_times": {"this_property": ["r²SCAN single point with electric field gradients, 2 runs (11 atoms): 11 s (672 k-points) and 19 s (1,470 k-points) on 16 vCPUs (AMD EPYC)."]}}